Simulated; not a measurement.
{"formula": "LaRhO3", "space_group": "Pnma", "property": "a U for most anions' p and metals' d shells, and the gap", "method": {"name": "ACBN0, starting from the crystal as relaxed in r²SCAN", "program": "Octopus 16.4; Quantum ESPRESSO 7.5", "run_in": "PBEsol+U by ACBN0", "as_run": ["Octopus calculated a U, less its J, for each shell below, from its own orbitals and occupations by ACBN0, self-consistently in PBEsol, without spin or spin–orbit coupling and with no atom moved."], "by_quantity": ["band gap: PBEsol with ACBN0's U's"], "in_general": "ACBN0 gives most anions' p shells and most metals' filled or filling d shells a U, from their Hartree–Fock energy, self-consistently in PBEsol without spin–orbit coupling. Its orbitals aren't orthogonalised, which can change gaps by 1 eV. A magnet starts from its ground state's order, and its orbitals' states aren't searched. On 67 crystals, four magnetic, our tests missed measured gaps by 0.5 eV on average, and by up to 2.4. Octopus calculates the U's and the bands, and Quantum ESPRESSO checks the gap with the same U's. Our own scripts read the gaps from them."}, "notes": ["Octopus calculated a U, less its J, for each shell below, from its own orbitals and occupations by ACBN0, self-consistently in PBEsol, without spin or spin–orbit coupling and with no atom moved.", "The band edges were sought on the k-mesh, and at the ground state's own edges and nearest valleys."], "structure": {"cell": {"a": 5.751, "b": 7.904, "c": 5.516}, "sites": [["La", "4c", 0.0616, 0.25, 0.4843], ["Rh", "4a", 0, 0, 0], ["O", "4c", 0.4759, 0.25, 0.5966], ["O", "8d", 0.2004, 0.5493, 0.6951]], "relaxed_in": "r²SCAN", "starting_structure": "a measured one from the Crystallography Open Database"}, "values": {"band_gap_by_ACBN0_in_eV": 0.99, "mean_U_of_the_most_electronegative_anion's_p_shell_by_ACBN0_in_eV": 5.6}, "notes_on_the_results": {"notes": ["Hubbard U: Rh 4d 1.96, O1 2p 5.65 and O2 2p 5.61 eV. No other shell gets one. A state counts towards a U by its share on that shell, so the U is smaller, often by half, where the shell's band mixes with another.", "Band gap: those U's give 0.99 eV (Quantum ESPRESSO, which checks it, gives 0.96 eV). It is direct. In plain PBEsol, on the same structure, the gap is 0.54 eV."]}, "run_times": {"this_calculation": ["Octopus, PBEsol ACBN0 self-consistent DFT+U ground state with a second run without U (20 atoms, 32 k-points, 34×34×48 real-space grid): 41 min on 16 vCPUs (AMD EPYC)."]}}